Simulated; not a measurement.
{"formula": "UO3", "space_group": "P2_12_12_1", "property": "orbital make-up of the electronic states", "method": {"name": "r²SCAN, with Löwdin's projections of the states", "program": "our DFT code", "known_error": "In our tests on 61 crystals, our DFT code and VASP agreed within 0.05 eV on a centre and 1 point on a share nine times in ten, but another choice of orbitals often changes a share by 10 to 60% of itself, and typically moves a centre by 0.1 eV, or by 0.3 for an early metal's d and 0.7 for a metal's p."}, "notes": ["Our DFT code projects the states on free atoms' orbitals, made orthogonal by Löwdin's method, and our own script averages over energy, so counts and shares are approximate.", "A shell's centre is the mean energy of the middle 80% of its filled states, over all its element's atoms, and its marks are the means around their 10% and 90% points. Its count includes its share of the bonds, so a formally empty shell has one too.", "What a shell has below the lowest energy that is counted, as in the 2s bands of N, O and F, is left out, so its count can be short.", "Energies are from the valence-band top, and states are counted down to −12 eV. A shell may have gaps between its marks, so its centre is a mean and needn't be a level. Weight in a distant band can pull a mark far out, and the centre too.", "In reality the 5f states of U are much changed by spin–orbit coupling and by correlation, which are left out, so their figures are only a rough guide.", "The shares of the highest filled and the lowest empty state are means over any states that are degenerate with them. Those within 0.3 eV can differ, since a flatter band nearby can outweigh that state.", "The rest of the states lies in shells that aren't named, such as most elements' outer s, or in no orbital, as between the atoms. Most metals' empty p shells aren't projected on, so their neighbours' counts and shares take in part of that weight.", "The d shell of U is wide enough to take in part of the neighbours' states, so its weight in the filled states can be too high.", "The remaining notes are on the crystal's structure and ground state.", "The measured crystal that matches it was made under high pressure, and may be only metastable at normal pressure.", "A real form can lie above another if it is made at high pressure or temperature. DFT can also misrank two forms, as r²SCAN puts rutile above anatase, and hcp Co above bcc.", "Where empty 5f levels set the gap, that in r²SCAN can be far narrower than a hybrid functional's, and we haven't tested it against measurement.", "With spin–orbit coupling a gap in r²SCAN is usually too narrow, so it needn't be nearer the real one than the gap without."], "caution": "The crystal's structure or ground state is in some doubt; see the notes after the results.", "structure": {"cell": {"a": 5.242, "b": 5.485, "c": 7.507}, "sites": [["U", "4a", 0.2168, 0.1205, 0.1836], ["O", "4a", 0.0391, 0.8608, 0.0909], ["O", "4a", 0.0773, 0.6167, 0.7477], ["O", "4a", 0.0857, 0.8688, 0.426]], "relaxed_in": "r²SCAN", "starting_structure": "a measured one from the Crystallography Open Database"}, "values": {"filled_shells": {"U 6d": {"electrons_per_atom": 1.6, "centre_eV": -3.33, "lower_mark_eV": -4.4, "upper_mark_eV": -1.5}, "U 5f": {"electrons_per_atom": 2.5, "centre_eV": -1.8, "lower_mark_eV": -3.3, "upper_mark_eV": -0.4}, "O 2p": {"electrons_per_atom": 4.4, "centre_eV": -2.23, "lower_mark_eV": -4.0, "upper_mark_eV": -0.5}}, "shares_within_0.3_eV_of_the_valence_band_top_percent": {"O 2p": 74, "U 5f": 17, "U 6d": 2, "the rest": 7}, "shares_within_0.3_eV_of_the_conduction_band_bottom_percent": {"U 5f": 96, "O 2p": 2, "U 6d": 1, "the rest": 1}, "shares_of_the_highest_filled_state_percent": {"O 2p": 82, "U 5f": 11, "U 6d": 1, "the rest": 6}, "shares_of_the_lowest_empty_state_percent": {"U 5f": 98, "U 6d": 1, "O 2p": 1}}, "ground_state": {"method": "r²SCAN", "program": "our DFT code", "energy_above_hull_meV_per_atom": 22, "magnetic_order": "none"}, "notes_on_the_results": {"notes": ["The remaining notes are on the crystal's structure and ground state.", "The crystal lies 22 meV per atom above another structure of this formula, one from our own calculations in space group I4/mmm."]}, "run_times": {"this_property": ["Our DFT code, r²SCAN single point with density of states (16 atoms, 100 k-points, 880-point k-mesh for the density of states): 45 s on 16 vCPUs (AMD EPYC)."]}}